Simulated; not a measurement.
{"formula": "Zn2Mo3O8", "space_group": "P6_3mc", "property": "large polarons", "method": {"name": "r²SCAN+U (U = 2.7 eV on Mo), by Fröhlich's model and Feynman's solution of it, from the band masses, the Born charges and the vibrations at Γ", "program": "dft", "known_error": "In our tests on six simple semiconductors and halides, the electrons' coupling lay within 20% of the value that follows from measurements in five (listed by Devreese, arXiv:cond-mat/0004497) and was half of it in CuCl (whose measured phonon we took from memory), and holes, edges of d or f bands and compounds of Pb, Bi or Po weren't tested."}, "notes": ["Masses are in electron masses, at the polar phonons' energy from each band edge, and α is the Fröhlich coupling. The model leaves out short-range forces, which can trap a carrier whatever its α.", "Here k is in the reciprocal vectors of the cell that is given.", "The remaining notes are on the crystal's structure and ground state.", "In our tests on oxides, the gap in r²SCAN with a U missed measured ones by 0.5 eV on average, and was about as often too wide as too narrow.", "A U works against bonds between atoms of Mo or W, and favours moments in their place: in our tests with r²SCAN, it removed the pairs of MoO₂'s measured structure, and took the real La₂Mo₂O₇ from 9 to 67 meV per atom above the hull. This crystal has such bonds, so its energy above the hull is probably too high."], "structure": {"cell": {"a": 5.773, "c": 9.91}, "sites": [["Zn", "2b", "1/3", "2/3", 0], ["Zn", "2b", "1/3", "2/3", 0.4318], ["Mo", "6c", 0.1454, 0.8546, 0.6982], ["O", "2a", 0, 0, 0.0554], ["O", "2b", "1/3", "2/3", 0.8039], ["O", "6c", 0.1669, 0.8331, 0.3146], ["O", "6c", 0.4882, 0.5118, 0.5831]], "relaxed_in": "r²SCAN+U (U = 2.7 eV on Mo)", "starting_structure": "a measured one from the Crystallography Open Database"}, "values": {"electron_frohlich_coupling": null, "electron_polaron_binding_meV": null, "electron_polaron_mass_m_e": null, "hole_frohlich_coupling": 4.61, "hole_polaron_binding_meV": null, "hole_polaron_mass_m_e": null, "mean_longitudinal_polar_phonon_meV": 64}, "ground_state": {"method": "r²SCAN+U", "program": "dft", "energy_above_hull_meV_per_atom": 94, "magnetic_order": "none"}, "notes_on_the_results": {"notes": ["ε∞ is 6.17 and ε₀ is 13.4, and 1/ε∞ − 1/ε₀, as a mean over directions, is 0.0885. The longitudinal polar modes that screen most lie between 38 and 95 meV.", "Electrons, at M: by our interpolation, one of their bands is flat, or curves the other way, in some direction, so no mass is given, and the model isn't applied.", "Holes, at a point near k = (0.45, 0.09, 0): the conductivity mass is 13, and α uses ⟨√m⟩² = 13. Summed over the polar modes, α is 4.61, and with a mean phonon of 65 meV the length √(ħ/2mω) is 2.1 Å. The polaron is bound by 319 meV, and its mass is 64. With the band's anisotropy, the coupling adds to the polaron's mass, to first order, as α = 6.50 would in a round band. By direction and band, the masses run from about 3.8 to 52 or more, so one mass stands for them only roughly. The polaron's binding and mass count as no value, and α is rough, since the length is too short for a model that treats the crystal as a continuum.", "Each band within 0.12 eV of an edge is calculated out to 0.4 Å⁻¹ from it, and interpolated smoothly between the calculated directions. The conductivity mass is from the carriers' mean squared speed in those bands, by Boltzmann's weights. Their kT is set to two fifths of the phonons' energy, so that a parabolic band's current would be carried at that energy.", "For the coupling and the range of masses, a band is taken as a parabola in each direction, which understates α and the polaron's mass where it flattens further out. Where it doesn't reach the phonons' energy, the parabola is fitted where it comes nearest to that, and is rough. In the coupling, a split-off band counts by its Boltzmann factor at 300 K, or is left out if it's over 0.04 eV away and flat in some direction. A polaron's mass is the conductivity mass times the factor that Feynman's whole solution gives for the ellipsoid that best fits its band."]}, "run_times": {"this_property": ["r²SCAN+U DFPT Γ-point phonons, permittivity and Born charges with their ground state (26 atoms, 75 k-points, 144-point k-mesh for the field's response in a reduced basis): 12 min on 16 vCPUs (AMD EPYC).", "r²SCAN+U single point with band energies, 2 runs (26 atoms, 196 k-points): 20 s (bands at 49 k-points) and 63 s (bands at 99 k-points) on 16 vCPUs.", "r²SCAN+U single point with band energies, 4 runs (26 atoms, 196 k-points): from 32 s (bands at 3 k-points) to 40 s (bands at 1 k-point) on 4 vCPUs (AMD EPYC), summing to 2.5 min.", "Together these used 3.7 vCPU-hours."]}}